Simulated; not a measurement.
{"formula": "BiVSbO6", "space_group": "C2/c", "property": "Mössbauer parameters", "of": {"nucleus": "121Sb"}, "method": {"name": "r²SCAN", "program": "dft", "known_error": "In our tests its isomer shifts missed 16 measured ones by 0.5 mm/s on average, and its quadrupole couplings missed 83 measured ones of various elements, three of them Sb's, by 10% in the median."}, "notes": ["The parameters are for atoms at rest. Velocities are for the γ ray of 37.13 keV. They are calculated without the U, on the structure and in the magnetic order that r²SCAN+U gave. The coupling is eQVzz, for the ground level's tabulated quadrupole moment Q of −543 mb (Stone, IAEA, INDC(NDS)-0833, 2021).", "The hyperfine field rests on the calculated magnetic order, leaves out its orbital and dipolar parts, and isn't given as a value. At Sb in Pd₂MnSb it was 15% too large (Phys. Rev. C 13, OSTI 7362589).", "The isomer shift is against InSb, from the density at the nucleus by a straight line that is fitted to the measured shifts of 16 sites. In our tests that line put InSb itself at +0.47 mm/s, and not at zero. How well it ranks similar crystals hasn't been tested.", "Spin–orbit coupling is left out, which can move the gradients at and beside Bi and Sb. In our tests it moved some heavy elements' by next to nothing, and Bi's in Bi₂Se₃ by over half.", "The gradients are those of the magnetic state, whose order, uneven filling of the orbitals or slight distortion can give a site a gradient or an asymmetry that the structure's symmetry forbids.", "The remaining notes are on the crystal's structure and ground state.", "r²SCAN+U can choose the wrong magnetic order, or give one to a crystal that really has none.", "A U can give moments to a compound with one d electron that really has none, as it does the metal SrVO₃, and VO₂, whose ions really pair.", "With a U, an order of the d orbitals can distort a crystal far more than it really does."], "caution": "The crystal's structure or ground state is in some doubt; see the notes after the results.", "values": {"sites": {"Sb": {"isomer_shift_mm_per_s": 7.57, "quadrupole_coupling_mm_per_s": 3.59, "Vzz_1e21_V_per_m2": -8.18, "asymmetry": 0.61, "Vzz_axis": "towards a neighbouring O", "contact_hyperfine_field_T": null}}}, "structure": {"cell": {"a": 5.138, "b": 9.124, "c": 9.908, "beta": 91}, "sites": [["Bi", "4a", 0, 0, 0], ["V", "4e", 0, 0.3384, 0.25], ["Sb", "4e", 0, 0.664, 0.25], ["O", "8f", 0.1268, 0.496, 0.1409], ["O", "8f", 0.1817, 0.1845, 0.1403], ["O", "8f", 0.1931, 0.1852, 0.6437]], "relaxed_in": "r²SCAN+U (U = 1 eV on V)", "starting_structure": "a calculated one from the Alexandria database"}, "ground_state": {"method": "r²SCAN+U", "program": "dft", "energy_above_hull_meV_per_atom": 49, "magnetic_order": "ferromagnetic", "kind_of_order_is_decided_in_this_method": false}, "notes_on_the_results": {"notes": ["At Sb the calculation gives a contact hyperfine field of +37.8 T, counted as positive along the crystal's net spin moment.", "By Löwdin's projections, Sb's valence shell holds 1.01 s and 1.77 p electrons, of which the p orbital along the axis of Vzz holds 0.60 electrons, and the two across it 0.59 each on average. These counts move charge from anions to cations, so they compare only between sites with like neighbours, and to about 0.03 electron. In our tests an imbalance of under 0.2 electron followed the gradient poorly. In a few test crystals an s electron was worth about −19 mm/s of shift, and a p electron +1.", "The remaining notes are on the crystal's structure and ground state.", "The crystal's relaxation began in space group P-31c with 18 atoms in the primitive cell, and didn't keep that symmetry.", "The magnetic order is undecided, since the lowest states are too close to rank with confidence.", "The electrons with a U may settle in several states, and this is the lowest that a search found in this cell."]}, "run_times": {"this_property": ["r²SCAN single point, 3 runs (36 atoms, spin-polarised): from 34 s (24 k-points) to 79 s (90 k-points) on 16 vCPUs (AMD EPYC), summing to 3.0 min.", "r²SCAN single point with electric field gradients (36 atoms, 90 k-points, spin-polarised): 62 s on 16 vCPUs (AMD EPYC).", "Together these used 65 vCPU-minutes."]}}